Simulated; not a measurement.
{"property": "capture of carriers at a defect's level", "host": "monoclinic HfO₂", "formula": "HfO2", "space_group": "P2_1/c", "defect": "Ca on a site of Hf next to Y on a site of Hf", "symbol": "Ca_Hf–Y_Hf", "level": "(-2/-3)", "method": "Every value is calculated by DFT, and not measured, in our plane-wave PAW DFT code. Each is under its method's name: the screened hybrid HSE06; DD-r²SCAN, which is r²SCAN with a share of 1/ε∞ = 0.22 of unscreened exact exchange; the middle-range hybrid HISS; or plain r²SCAN, whose gap is too narrow. The cell has 144 sites, on r²SCAN's lattice, with one mean-value k-point and smooth cutoffs centred on 510 eV (HSE06 and HISS) and 540 eV (DD-r²SCAN and r²SCAN). Each charge's start came from a search of many sites, shapes and spins in r²SCAN and HSE06, on an earlier build. HSE06 relaxed those starts. To find two states that a downhill path joins, one charge's structure is then given the other charge and relaxed. Each method relaxed both states at those spins, and followed each along the line through the minima, with closed shells kept unpolarised. Lower electronic states were searched for at both minima's structures, and not at the other points. The points take a looser SCF tolerance than the default, which moved a test's energy by under 0.2 meV. Where the carrier leaves its orbital on the defect, the difference of the two curves is extended as a straight line. Levels have Kumagai and Oba's correction (Phys. Rev. B 89, 195205), and count from that method's own band edges. The ions beyond the cell are added, as a second vibration that a point charge displaces, to the relaxation energies, Huang–Rhys factors, light, barriers and cross-sections. Cross-sections follow Alkauskas, Yan and Van de Walle (Phys. Rev. B 90, 075202), on each method's anharmonic curves. All take HSE06's electron–phonon coupling with the bands within 26 meV of the edge, uncorrected for the cell's charge, and a point charge's Sommerfeld factor at HSE06's harmonic mean mass. That analysis is by our own code. There is no spin–orbit coupling, dispersion term, vibrational entropy or narrowing of the gap by vibrations.", "lab_check": {"result": "This kind missed most of the marks that were set before it was compared with measurements. Only its levels passed. The figures are HSE06's, mostly for Si, Ge and GaN, and no gate oxide or silicon nitride was checked.", "levels": "Passed in HSE06 and DD-r²SCAN, and missed in the other two. 55 of 57 were found, and missed by 0.13 eV on average (10% of the gap), and by up to 0.67. DD-r²SCAN's missed by 0.13, HISS's by 0.18 and r²SCAN's by 0.28. Differences within a host missed by 0.14 eV, which is 90% of their mean size, though those over 0.2 eV had the right sign in 93% of pairs. The only three in oxides (Ga₂O₃ and ZnO) were all about 0.4 eV too shallow (34 to 71% of their depth). HSE06's gaps of GaN and AlN are 8% too narrow, and the other hybrids' 5 to 16% too wide. Oxides' gaps may be further off.", "relaxation_energies": "Missed. 20 were too large by 0.17 eV on average (53% of the measured mean), as an offset and not a factor, and the other hybrids' were larger still. In GaN about 0.07 eV of that comes from how the measured ones are defined. Changes within a host were good to 28%, and those over 0.1 eV had the right sign in 96% of pairs. Ten phonon energies were 37% too low, largely as they leave out the ions beyond the cell.", "light": "Missed. All 16 energies were too low, by 0.45 eV on average (17%; DD-r²SCAN's missed by 12% and HISS's by 11%) and by up to 1.3 in ZnO, though changes over 0.2 eV within a host all had the right sign. Ten widths in GaN were within 11% on average, but their order was unreliable.", "cross_sections": "Missed badly. 30 of 44 got a value. The 16 that release under three times their relaxation energy were off by a median factor of 10, and by up to 10⁵. The other 14 were off by a median factor of about 6,000, and by up to 10¹⁰ or more, nearly all too low, as were all 7 at attractive centres.", "barriers": "Missed. The cross-sections' own had a value for only 11, which missed by 0.02 eV on average, or as much as their size. Of the 16 classical barriers on the curves, 8 were under 0.1 eV, and the rest were 0.12 to 2.3 eV. So a high barrier or a small cross-section here doesn't show that the real capture is slow."}, "known_error": "A random sample, of 69 levels of 25 defects, was repeated in HSE06 in a cell about twice as large, at one k-point. In gaps over 2 eV the levels moved by 0.3% of the gap on average, the relaxation energies by 1.5% of their mean and the barriers by 5% of theirs. In narrower gaps those were 1.3%, 7% and 27%, the last mostly in a few cases. Cross-sections typically moved under twofold, but at worst by over 10⁵ (in Ge). By the later, fuller set of those repeats, about one in nine distances between the minima, and one in seven Huang–Rhys factors, moved by 10% or more. Searching 26 crossings in all coordinates changed their barriers by about 20% of their mean, and lowered 5 by over 0.1 eV. In a small cell, VASP's HSE06 repeated 172 sums of the two relaxation energies to 0.3% of their mean in the wider gaps, and to 0.5% in the narrower. In one more it ended in another electronic state, and was 55% higher. A barrier that rests on an extended curve is rough. Searching 61 defects again, with three times the random moves, found a lower state at 7 of their 183 stable charges (4%).", "definitions": "Q is the mass-weighted distance along the straight line from the higher charge's minimum (x = 0) to the lower's (x = 1). A charge's relaxation energy is its energy at the other's structure above its own minimum. Its phonon energy is from the cell's curvature along Q about that minimum, and its Huang–Rhys factor counts the phonons in its relaxation. A barrier on the curves is the least classical energy at which the two states meet, with the carrier at its band's edge. Tunnelling or a crossing off the line can make a real activation energy far lower, and a repulsive centre's field adds to it. Marcus's is (released − λ)²/4λ, for the mean relaxation energy λ, where the two are within twofold. A capture is inverted if it releases more than the final charge's relaxation energy. Light's energies are vertical ones, between the level and that band's edge. They're given where they lie in the gap and both charges keep the carrier on the defect, and don't show that it glows. A width is at half height, for a Gaussian. It takes one vibration along the line for all those in the cell, and so is narrower than they would give wherever soft and stiff ones both take part. A cross-section is for direct capture by many phonons alone, into one final structure, and is the coefficient over √(3kT/m), with the density-of-states mass. It leaves out capture through excited or hydrogen-like states, other vibrations, Auger capture and light, so a real one can be far larger. The carrier is taken to be in its band, though many oxides trap holes by themselves. A host's atom between the sites, with an empty site beside it, has sometimes just swung aside by about 1 Å, with its bonds whole. A small v is a vacancy.", "notes_with_values_in_HSE06_unless_they_name_another_method": ["In this host HSE06 traps a hole with no defect, about 0.11 eV from its band's edge. So a defect binds one only by as much as its level is deeper than that.", "Some of these results are doubtful; see the notes after them."], "band_gap_eV": {"HSE06": 5.72, "DD-r²SCAN": 6.58, "HISS": 6.58, "r²SCAN": 4.59}, "level_above_valence_band_eV": {"HSE06": 1.39, "DD-r²SCAN": 1.9, "HISS": 2.0, "r²SCAN": 0.69}, "distance_between_the_minima_u½Å": {"HSE06": 3.28, "DD-r²SCAN": 3.35, "HISS": 3.36, "r²SCAN": 2.91}, "longest_move_of_an_atom_Å": {"HSE06": 0.2, "DD-r²SCAN": 0.2, "HISS": 0.2, "r²SCAN": 0.17}, "part_of_each_relaxation_energy_from_ions_beyond_the_cell_eV": 0.28, "states": [{"charge": -2, "net_spin_μB": 1, "structure_in_HSE06": "One Ca lies on a 7-fold site of Hf, with 7 O at 2.20 to 2.36 Å. One Y lies on a 7-fold site of Hf, with 7 O at 2.16 to 2.34 Å. Those two atoms are 3.57 Å apart.", "relaxation_is_a_rough_one_from_an_extended_curve_in": "HSE06 and r²SCAN", "relaxation_energy_eV": {"HSE06": 1.15, "DD-r²SCAN": 1.26, "HISS": 1.44, "r²SCAN": 0.74}, "phonon_energy_meV": {"HSE06": 28, "DD-r²SCAN": 28, "HISS": 29, "r²SCAN": 24}, "Huang_Rhys_factor": {"HSE06": 35.0, "DD-r²SCAN": 38.0, "HISS": 43.0, "r²SCAN": 22.0}}, {"charge": -3, "net_spin_μB": 0, "structure_in_HSE06": "One Y lies on a 7-fold site of Hf, with 7 O at 2.17 to 2.37 Å. Those two atoms are 3.44 Å apart.", "relaxation_energy_eV": {"HSE06": 1.36, "DD-r²SCAN": 1.42, "HISS": 1.48, "r²SCAN": 1.15}, "phonon_energy_meV": {"HSE06": 30, "DD-r²SCAN": 31, "HISS": 31, "r²SCAN": 30}, "Huang_Rhys_factor": {"HSE06": 39.0, "DD-r²SCAN": 41.0, "HISS": 42.0, "r²SCAN": 33.0}}], "electron_capture": {"reaction": "Ca_Hf–Y_Hf(-2) + e⁻ → Ca_Hf–Y_Hf(-3)", "centre": "repulsive", "energy_released_eV": {"HSE06": 4.33, "DD-r²SCAN": 4.68, "HISS": 4.57, "r²SCAN": 3.9}, "Marcus's_barrier_eV": {"HSE06": 1.88, "DD-r²SCAN": 2.07, "HISS": 1.66, "r²SCAN": 2.3}, "emitted_light_eV": {"HSE06": 2.97, "DD-r²SCAN": 3.26, "HISS": 3.1, "r²SCAN": 2.74}, "its_width_at_0_K_eV": {"HSE06": 0.55, "DD-r²SCAN": 0.55, "HISS": 0.56, "r²SCAN": 0.55}, "absorbed_light_that_frees_the_carrier_eV": {"DD-r²SCAN": 5.94, "HISS": 6.02}, "doubts_on_the_cross_section": "In HSE06 the capture releases over three times its relaxation energy, where one vibration gives far too little, and other routes usually take over.", "direct_multiphonon_cross_section_at_300_K_cm²": {"HSE06": "under 1e-24", "DD-r²SCAN": "under 1e-24", "HISS": "under 1e-24", "r²SCAN": "under 1e-24"}, "in_HSE06": {"coupling_eV_per_u½Å": 0.0056, "coupling_taken_at": "Ca_Hf–Y_Hf(-2)", "Sommerfeld_factor_at_300_K": 0.00016}}, "hole_capture": {"reaction": "Ca_Hf–Y_Hf(-3) + h⁺ → Ca_Hf–Y_Hf(-2)", "centre": "attractive", "energy_released_eV": {"HSE06": 1.39, "DD-r²SCAN": 1.9, "HISS": 2.0, "r²SCAN": 0.69}, "barrier_rests_on_an_extended_curve_in": "HSE06, DD-r²SCAN, HISS and r²SCAN", "barrier_on_the_curves_eV": {"HSE06": 0.02, "DD-r²SCAN": "0.1 to 0.2, by where the extension begins", "HISS": 0.07, "r²SCAN": 0.0}, "Marcus's_barrier_eV": {"HSE06": 0.0, "DD-r²SCAN": 0.06, "HISS": 0.05, "r²SCAN": 0.02}, "emitted_light_eV": {"DD-r²SCAN": 0.64, "HISS": 0.56}, "absorbed_light_that_frees_the_carrier_eV": {"HSE06": 2.75, "DD-r²SCAN": 3.32, "HISS": 3.48, "r²SCAN": 1.84}, "doubts_on_the_cross_section": "A value over 1.4e-14 cm² passes what s-wave scattering allows at 300 K, so it only shows that the capture is very fast.", "direct_multiphonon_cross_section_at_300_K_cm²": {"HSE06": 3.4e-12, "HISS": 8.4e-13, "r²SCAN": 4.3e-12}, "its_range_among_the_hybrids_in_decades": 0.6, "in_HSE06": {"coupling_eV_per_u½Å": 0.051, "coupling_taken_at": "Ca_Hf–Y_Hf(-2)", "Sommerfeld_factor_at_300_K": 45.0, "coefficient_at_300_K_cm³_per_s": 2.3e-05, "cross_section_cm²": {"150 K": 6.5e-12, "450 K": 2.3e-12}, "its_activation_energy_near_300_K_eV": -0.02}}, "agreement_between_methods": {"the_level_lies": {"in the gap's lower half": "HSE06, DD-r²SCAN, HISS and r²SCAN"}, "the_lower_barrier_on_the_curves_is": {"the hole's": "HSE06, HISS and r²SCAN"}, "the_electron's_capture_is": {"inverted": "HSE06, DD-r²SCAN, HISS and r²SCAN"}, "the_hole's_capture_is": {"inverted": "HSE06, DD-r²SCAN and HISS", "not inverted": "r²SCAN"}, "range_of_λ_among_the_hybrids_as_percent_of_its_mean": 15}, "atoms_in_HSE06": {"orbital_that_takes_the_carrier": "By Löwdin's projections at x = 0.5 and one k-point, which can make like atoms differ, it has 67% on O6 (mostly p) and 11% on O13 (mostly p), and 3% on the half of the atoms that is furthest from the defect.", "bonds_and_near_distances_that_change_most_Å_from_-2_to_-3": ["Hf1–O6 2.073 → 1.910", "Hf1–O14 2.116 → 2.269", "O6–Y1 2.334 → 2.191", "Hf1–O15 2.157 → 2.281", "O6–Ca1 2.268 → 2.183", "O8–Ca1 2.288 → 2.355"], "columns": "atom | place at x = 0, in Å from the defect's middle | move to x = 1, in Å | moments at x = 0 and 1, in μB | Bader charges likewise", "nearest_atoms": ["Ca1 | -0.25 -1.15 1.34 | 0.06 0.05 -0.03 | 0.01 0.00 | 1.58 1.58", "Y1 | 0.25 1.15 -1.34 | 0.01 -0.04 0.06 | 0.01 0.00 | 2.26 2.25", "O3 | 1.73 -2.09 1.58 | -0.03 -0.10 0.07 | 0.02 0.00 | -1.35 -1.35", "O4 | -0.46 2.65 -2.79 | 0.01 -0.01 0.01 | 0.00 0.00 | -1.42 -1.42", "O5 | -0.91 -2.66 -0.21 | 0.01 0.01 -0.01 | 0.00 0.00 | -1.40 -1.40", "O6 | 1.08 0.60 0.77 | -0.03 -0.01 -0.07 | 0.79 0.00 | -0.84 -1.36", "O7 | -1.45 0.00 -0.35 | -0.05 0.00 0.00 | 0.00 0.00 | -1.42 -1.41", "O8 | -1.39 -2.72 2.56 | 0.01 0.01 -0.01 | 0.00 0.00 | -1.40 -1.40", "O9 | -0.89 2.71 -0.07 | -0.02 0.03 0.00 | 0.01 0.00 | -1.41 -1.41", "O10 | 0.57 -0.42 3.38 | 0.01 -0.01 0.02 | 0.00 0.00 | -1.35 -1.35", "O11 | -1.88 0.13 2.41 | 0.01 0.01 0.00 | 0.00 0.00 | -1.41 -1.41", "O12 | -0.91 0.02 -3.02 | 0.00 -0.01 0.00 | 0.00 0.00 | -1.41 -1.42", "Hf1 | 2.89 1.60 0.88 | -0.18 -0.07 -0.01 | 0.00 0.00 | 2.74 2.71", "O14 | 4.42 2.69 -0.09 | -0.02 -0.01 -0.01 | 0.00 0.00 | -1.41 -1.42", "O15 | 3.88 2.60 2.51 | -0.02 -0.02 0.01 | 0.00 0.00 | -1.41 -1.42"]}, "curves_in_HSE06": {"columns": "x | Q in u½Å | the cell's energy in eV above its own minimum, of Ca_Hf–Y_Hf(-2) | of Ca_Hf–Y_Hf(-3). Brackets mark a point that the curve leaves out, as one charge's electrons are changing their state there or before it, and a dash one that wasn't obtained.", "points": ["-1.59 | -5.20 | 2.606 | 6.710", "-1.17 | -3.84 | 1.404 | 4.789", "-0.77 | -2.53 | 0.604 | 3.240", "-0.38 | -1.25 | 0.145 | 2.006", "0.00 | 0.00 | 0.000 | 1.078", "0.25 | 0.82 | 0.061 | 0.617", "0.50 | 1.64 | 0.237 | 0.280", "0.75 | 2.46 | 0.504 | 0.072", "1.00 | 3.28 | (0.771) | 0.000", "1.35 | 4.43 | (1.022) | 0.150", "1.70 | 5.56 | – | 0.615", "2.04 | 6.68 | – | 1.417", "2.38 | 7.81 | – | 2.620"]}, "host_crystal": {"primitive_cell_Å": ["5.1136 0.0000 -0.0068", "0.0000 5.1816 0.0000", "-0.8647 0.0000 5.2237"], "supercell_matrix": [[-1, 2, -1], [1, 2, 1], [2, -1, -1]], "nearest_image_Å": 12.4, "means_over_directions_in_r²SCAN": {"optical_permittivity": 4.55, "static_permittivity": 17.6, "mean_longitudinal_optical_phonon_meV": 83}, "masses_of_one_band_and_valley_in_HSE06": {"electron": {"density_of_states": 1.6, "harmonic_mean": 1.3}, "hole": {"density_of_states": 3.1, "harmonic_mean": 2.7}}}, "notes_on_the_results": {"notes_with_values_in_HSE06_unless_they_name_another_method": ["Ca_Hf–Y_Hf(-2) is never the lowest charge (a negative U), by at least 0.42 eV: -1 and -3 are equal at 1.68 eV from the valence band's edge.", "This Ca_Hf–Y_Hf(-3) lies 0.13 eV above the lowest that was found at that charge, and so is metastable. The level between the two charges' lowest states is at 1.25 eV from the valence band's edge.", "In the search for starts this pair at -2 and -3 lay above its separated parts at every Fermi level, so there it isn't bound, and would last only while they can't move.", "In DD-r²SCAN the carrier changes its orbital on the defect between the minima. The curves keep to one orbital, so barriers beyond that change are less sure."]}, "run_times": ["HSE06 relaxation and search for lower electronic states in our DFT code, 4 runs (144 atoms): 30 to 57 s each on one H100.", "HSE06 in our DFT code: both charges' relaxations, the points of both curves, and the searches for lower electronic states (144 atoms): 243 s on one H100.", "HSE06 relaxation of the perfect supercell, and band edges in the primitive cell, in our DFT code (144 atoms): 19 s on one H200.", "HSE06 electron–phonon couplings with the band edges in our DFT code (144 atoms): 179 s on one H100.", "DD-r²SCAN in our DFT code: both charges' relaxations, the points of both curves, and the searches for lower electronic states (144 atoms): 333 s on one H100.", "DD-r²SCAN relaxation of the perfect supercell, and band edges in the primitive cell, in our DFT code (144 atoms): 17 s on one H200.", "HISS in our DFT code: both charges' relaxations, the points of both curves, and the searches for lower electronic states (144 atoms): 354 s on one H100.", "HISS relaxation of the perfect supercell, and band edges in the primitive cell, in our DFT code (144 atoms): 49 s on one H200.", "r²SCAN in our DFT code: both charges' relaxations, the points of both curves, and the searches for lower electronic states (144 atoms): 1,354 s on 32 vCPUs (AMD EPYC 9755).", "r²SCAN relaxation of the perfect supercell, and band edges in the primitive cell, in our DFT code (144 atoms): 20 s on 32 vCPUs (AMD EPYC)."]}